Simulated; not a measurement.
{"series": "A free film of monoclinic (P2₁/c) HfO2 with (101) faces, 8 layers of cations thick, at its crystal's own lattice, with both faces ended alike", "what_changes": "the ending", "about": "These values are gathered from the members' own records, and the series may have further members that aren't given here. A pair of members is compared in the methods that have both. The methods disagree on it if two put it in opposite orders, each by more than any stated margin, and it's otherwise too close to tell if one is within that margin. Signs are counted likewise. A percentage is null where the mean size is within the margin. Agreement between methods doesn't show that they're right.", "quantities": [{"quantity": "the film's gap, in eV", "methods_and_checks": [{"for": ["bare"], "about": "Single points, in VASP unless another code is named, on r²SCAN+rVV10 structures that the learned potential PET-MAD searched, at 0 K with static nuclei. One-shot HSE06 is HSE06's energy and levels on r²SCAN+rVV10's orbitals, without self-consistency. The crystals' ionisation energies in HSE06, one-shot or self-consistent, against 9 from photoemission on oxides and GaN: 7% off on average (our mark is 10%), and 3 are too large in size; the changes between them are 71% off (mark 50%), and 24 of 27 go the right way. This missed our marks. A search with twice the effort, from another seed, found a lower form, by over 0.02 J/m², in 0 of 40 bare films that keep their phase. The largest gain was 0.00 J/m², or 0% of their mean surface energy. The records give the forms so found, but a film with no such start may have missed as much. One-shot gaps are wider than self-consistent ones by 10% in TiO2, 32% in CeO2, and within 5% of them in our other compounds that had both."}, {"for": ["2 × (H2O taken up) on each face", "3 × (H2O taken up) on each face"], "about": "Single points, in VASP unless another code is named, on r²SCAN+rVV10 structures that the learned potential PET-MAD searched, at 0 K with static nuclei. One-shot HSE06 is HSE06's energy and levels on r²SCAN+rVV10's orbitals, without self-consistency. The crystals' ionisation energies in HSE06, one-shot or self-consistent, against 9 from photoemission on oxides and GaN: 7% off on average (our mark is 10%), and 3 are too large in size; the changes between them are 71% off (mark 50%), and 24 of 27 go the right way. This missed our marks. A search with twice the effort, from another seed, found a lower form, by over 0.02 J/m², in 3 of 34 films with an ending or moved ions that keep their phase. The largest gain was 0.09 J/m², or 8% of their mean surface energy. The records give the forms so found, but a film with no such start may have missed as much. With hydrogen on the faces, the levels depend on which of several nearly tied arrangements is lowest. In 33 of our first 94 watered films with several forms, those within 0.1 eV of each other differed by over 0.5 eV in the vacuum's step, and by up to 1.9 eV, or 30% of an ionisation energy. One-shot gaps are wider than self-consistent ones by 10% in TiO2, 32% in CeO2, and within 5% of them in our other compounds that had both."}], "members": [{"member": "bare", "r²SCAN+rVV10": 4.65, "one-shot HSE06": 5.62, "HSE06": 5.5}, {"member": "2 × (H2O taken up) on each face", "r²SCAN+rVV10": 4.86, "one-shot HSE06": 6.11}, {"member": "3 × (H2O taken up) on each face", "r²SCAN+rVV10": 4.87, "one-shot HSE06": 6.08}], "agreement": {"margin": 0.05, "all methods": {"on_each_member's_sign": {"agree": 3, "disagree": 0}, "on_each_pair's_order": {"agree": 2, "disagree": 0, "too_close_to_tell": 1}}, "one-shot HSE06 against r²SCAN+rVV10": {"on_each_member's_sign": {"agree": 3, "disagree": 0}, "on_each_pair's_order": {"agree": 2, "disagree": 0, "too_close_to_tell": 1}, "mean_difference": 1.14, "mean_absolute_difference_as_percent_of_the_mean_size": 23.9, "mean_absolute_difference_in_changes_between_members_as_percent_of_their_mean_size": 127.3}}}, {"quantity": "the crystal's ionisation energy through the film's faces, as their mean, in eV", "methods_and_checks": [{"for": ["bare"], "about": "Single points, in VASP unless another code is named, on r²SCAN+rVV10 structures that the learned potential PET-MAD searched, at 0 K with static nuclei. One-shot HSE06 is HSE06's energy and levels on r²SCAN+rVV10's orbitals, without self-consistency. The crystals' ionisation energies in HSE06, one-shot or self-consistent, against 9 from photoemission on oxides and GaN: 7% off on average (our mark is 10%), and 3 are too large in size; the changes between them are 71% off (mark 50%), and 24 of 27 go the right way. This missed our marks. A search with twice the effort, from another seed, found a lower form, by over 0.02 J/m², in 0 of 40 bare films that keep their phase. The largest gain was 0.00 J/m², or 0% of their mean surface energy. The records give the forms so found, but a film with no such start may have missed as much. One-shot gaps are wider than self-consistent ones by 10% in TiO2, 32% in CeO2, and within 5% of them in our other compounds that had both."}, {"for": ["2 × (H2O taken up) on each face", "3 × (H2O taken up) on each face"], "about": "Single points, in VASP unless another code is named, on r²SCAN+rVV10 structures that the learned potential PET-MAD searched, at 0 K with static nuclei. One-shot HSE06 is HSE06's energy and levels on r²SCAN+rVV10's orbitals, without self-consistency. The crystals' ionisation energies in HSE06, one-shot or self-consistent, against 9 from photoemission on oxides and GaN: 7% off on average (our mark is 10%), and 3 are too large in size; the changes between them are 71% off (mark 50%), and 24 of 27 go the right way. This missed our marks. A search with twice the effort, from another seed, found a lower form, by over 0.02 J/m², in 3 of 34 films with an ending or moved ions that keep their phase. The largest gain was 0.09 J/m², or 8% of their mean surface energy. The records give the forms so found, but a film with no such start may have missed as much. With hydrogen on the faces, the levels depend on which of several nearly tied arrangements is lowest. In 33 of our first 94 watered films with several forms, those within 0.1 eV of each other differed by over 0.5 eV in the vacuum's step, and by up to 1.9 eV, or 30% of an ionisation energy. One-shot gaps are wider than self-consistent ones by 10% in TiO2, 32% in CeO2, and within 5% of them in our other compounds that had both."}], "members": [{"member": "bare", "r²SCAN+rVV10": 6.31, "one-shot HSE06": 7.05, "HSE06": 6.97}, {"member": "2 × (H2O taken up) on each face", "r²SCAN+rVV10": 7.1, "one-shot HSE06": 7.84}, {"member": "3 × (H2O taken up) on each face", "r²SCAN+rVV10": 6.08, "one-shot HSE06": 6.81}], "agreement": {"margin": 0.05, "all methods": {"on_each_member's_sign": {"agree": 3, "disagree": 0}, "on_each_pair's_order": {"agree": 3, "disagree": 0}}, "one-shot HSE06 against r²SCAN+rVV10": {"on_each_member's_sign": {"agree": 3, "disagree": 0}, "on_each_pair's_order": {"agree": 3, "disagree": 0}, "mean_difference": 0.737, "mean_absolute_difference_as_percent_of_the_mean_size": 11.3, "mean_absolute_difference_in_changes_between_members_as_percent_of_their_mean_size": 1.0}}}, {"quantity": "the mean surface stress, in N/m", "methods_and_checks": [{"for": ["bare"], "about": "Single points, in VASP unless another code is named, on r²SCAN+rVV10 structures that the learned potential PET-MAD searched, at 0 K with static nuclei. One-shot HSE06 is HSE06's energy and levels on r²SCAN+rVV10's orbitals, without self-consistency. It hasn't been checked against measurements. A search with twice the effort, from another seed, found a lower form, by over 0.02 J/m², in 0 of 40 bare films that keep their phase. The largest gain was 0.00 J/m², or 0% of their mean surface energy. The records give the forms so found, but a film with no such start may have missed as much."}, {"for": ["2 × (H2O taken up) on each face", "3 × (H2O taken up) on each face"], "about": "Single points, in VASP unless another code is named, on r²SCAN+rVV10 structures that the learned potential PET-MAD searched, at 0 K with static nuclei. One-shot HSE06 is HSE06's energy and levels on r²SCAN+rVV10's orbitals, without self-consistency. It hasn't been checked against measurements. A search with twice the effort, from another seed, found a lower form, by over 0.02 J/m², in 3 of 34 films with an ending or moved ions that keep their phase. The largest gain was 0.09 J/m², or 8% of their mean surface energy. The records give the forms so found, but a film with no such start may have missed as much."}], "members": [{"member": "bare", "r²SCAN+rVV10": 0.62}, {"member": "2 × (H2O taken up) on each face", "r²SCAN+rVV10": 0.03}, {"member": "3 × (H2O taken up) on each face", "r²SCAN+rVV10": -0.15}]}, {"quantity": "the mean surface energy of its two faces, against free H2O at 0 K, in J/m²", "methods_and_checks": ["Single points, in VASP unless another code is named, on r²SCAN+rVV10 structures that the learned potential PET-MAD searched, at 0 K with static nuclei. One-shot HSE06 is HSE06's energy and levels on r²SCAN+rVV10's orbitals, without self-consistency. r²SCAN+rVV10's adsorption energies of water, with no vibrations, against 10 heats measured on oxides' powders: 39% off on average (our mark is 25%), and 10 are too large in size; the changes between them are 59% off (mark 50%), and 26 of 33 go the right way. This missed our marks. r²SCAN+rVV10's adsorption energies of water and ammonia, with no vibrations, against 6 from thermal desorption off single faces of TiO2 and MgO: 24% off on average (our mark is 25%), and 5 are too large in size; the changes between them are 40% off (mark 50%), and 6 of 6 go the right way. This met our marks. r²SCAN+rVV10's surface energies with water, against 7 measured on powders: 62% off on average (our mark is 25%), and 0 are too large in size; the changes between them are 92% off (mark 50%), and 13 of 17 go the right way. This missed our marks. A search with twice the effort, from another seed, found a lower form, by over 0.02 J/m², in 3 of 34 films with an ending or moved ions that keep their phase. The largest gain was 0.09 J/m², or 8% of their mean surface energy. The records give the forms so found, but a film with no such start may have missed as much."], "members": [{"member": "2 × (H2O taken up) on each face", "r²SCAN+rVV10": 0.472, "r²SCAN": 0.332, "PBEsol": 0.303, "LDA": 0.245, "one-shot HSE06": 0.318}, {"member": "3 × (H2O taken up) on each face", "r²SCAN+rVV10": 0.076, "r²SCAN": -0.009, "PBEsol": -0.042, "LDA": -0.234, "one-shot HSE06": 0.043}], "agreement": {"margin": 0.02, "all methods": {"on_each_member's_sign": {"agree": 1, "disagree": 1}, "on_each_pair's_order": {"agree": 1, "disagree": 0}}, "r²SCAN against r²SCAN+rVV10": {"on_each_member's_sign": {"agree": 1, "disagree": 0, "too_close_to_tell": 1}, "on_each_pair's_order": {"agree": 1, "disagree": 0}, "mean_difference": -0.112, "mean_absolute_difference_as_percent_of_the_mean_size": 41.1, "mean_absolute_difference_in_changes_between_members_as_percent_of_their_mean_size": 13.9}, "PBEsol against r²SCAN+rVV10": {"on_each_member's_sign": {"agree": 1, "disagree": 1}, "on_each_pair's_order": {"agree": 1, "disagree": 0}, "mean_difference": -0.143, "mean_absolute_difference_as_percent_of_the_mean_size": 52.4, "mean_absolute_difference_in_changes_between_members_as_percent_of_their_mean_size": 12.9}, "LDA against r²SCAN+rVV10": {"on_each_member's_sign": {"agree": 1, "disagree": 1}, "on_each_pair's_order": {"agree": 1, "disagree": 0}, "mean_difference": -0.268, "mean_absolute_difference_as_percent_of_the_mean_size": 98.0, "mean_absolute_difference_in_changes_between_members_as_percent_of_their_mean_size": 21.0}, "one-shot HSE06 against r²SCAN+rVV10": {"on_each_member's_sign": {"agree": 2, "disagree": 0}, "on_each_pair's_order": {"agree": 1, "disagree": 0}, "mean_difference": -0.0935, "mean_absolute_difference_as_percent_of_the_mean_size": 34.1, "mean_absolute_difference_in_changes_between_members_as_percent_of_their_mean_size": 30.6}}}, {"quantity": "the film's energy over the compound's usual crystal, against free H2O at 0 K, in meV per cation", "methods_and_checks": ["Single points, in VASP unless another code is named, on r²SCAN+rVV10 structures that the learned potential PET-MAD searched, at 0 K with static nuclei. One-shot HSE06 is HSE06's energy and levels on r²SCAN+rVV10's orbitals, without self-consistency. r²SCAN+rVV10's adsorption energies of water, with no vibrations, against 10 heats measured on oxides' powders: 39% off on average (our mark is 25%), and 10 are too large in size; the changes between them are 59% off (mark 50%), and 26 of 33 go the right way. This missed our marks. r²SCAN+rVV10's adsorption energies of water and ammonia, with no vibrations, against 6 from thermal desorption off single faces of TiO2 and MgO: 24% off on average (our mark is 25%), and 5 are too large in size; the changes between them are 40% off (mark 50%), and 6 of 6 go the right way. This met our marks. r²SCAN+rVV10's surface energies with water, against 7 measured on powders: 62% off on average (our mark is 25%), and 0 are too large in size; the changes between them are 92% off (mark 50%), and 13 of 17 go the right way. This missed our marks. A search with twice the effort, from another seed, found a lower form, by over 0.02 J/m², in 3 of 34 films with an ending or moved ions that keep their phase. The largest gain was 0.09 J/m², or 8% of their mean surface energy. The records give the forms so found, but a film with no such start may have missed as much."], "members": [{"member": "2 × (H2O taken up) on each face", "r²SCAN+rVV10": 150.4, "r²SCAN": 105.9, "PBEsol": 96.6, "LDA": 78.0, "one-shot HSE06": 101.3}, {"member": "3 × (H2O taken up) on each face", "r²SCAN+rVV10": 24.1, "r²SCAN": -3.0, "PBEsol": -13.5, "LDA": -74.5, "one-shot HSE06": 13.8}], "agreement": {"margin": 3.0, "all methods": {"on_each_member's_sign": {"agree": 1, "disagree": 1}, "on_each_pair's_order": {"agree": 1, "disagree": 0}}, "r²SCAN against r²SCAN+rVV10": {"on_each_member's_sign": {"agree": 1, "disagree": 0, "too_close_to_tell": 1}, "on_each_pair's_order": {"agree": 1, "disagree": 0}, "mean_difference": -35.8, "mean_absolute_difference_as_percent_of_the_mean_size": 41.0, "mean_absolute_difference_in_changes_between_members_as_percent_of_their_mean_size": 13.8}, "PBEsol against r²SCAN+rVV10": {"on_each_member's_sign": {"agree": 1, "disagree": 1}, "on_each_pair's_order": {"agree": 1, "disagree": 0}, "mean_difference": -45.7, "mean_absolute_difference_as_percent_of_the_mean_size": 52.4, "mean_absolute_difference_in_changes_between_members_as_percent_of_their_mean_size": 12.8}, "LDA against r²SCAN+rVV10": {"on_each_member's_sign": {"agree": 1, "disagree": 1}, "on_each_pair's_order": {"agree": 1, "disagree": 0}, "mean_difference": -85.5, "mean_absolute_difference_as_percent_of_the_mean_size": 98.0, "mean_absolute_difference_in_changes_between_members_as_percent_of_their_mean_size": 20.7}, "one-shot HSE06 against r²SCAN+rVV10": {"on_each_member's_sign": {"agree": 2, "disagree": 0}, "on_each_pair's_order": {"agree": 1, "disagree": 0}, "mean_difference": -29.7, "mean_absolute_difference_as_percent_of_the_mean_size": 34.0, "mean_absolute_difference_in_changes_between_members_as_percent_of_their_mean_size": 30.7}}}, {"quantity": "the energy of the change from the bare film, against free H2O at 0 K, in eV for each (H2O taken up)", "methods_and_checks": ["Single points, in VASP unless another code is named, on r²SCAN+rVV10 structures that the learned potential PET-MAD searched, at 0 K with static nuclei. One-shot HSE06 is HSE06's energy and levels on r²SCAN+rVV10's orbitals, without self-consistency. r²SCAN+rVV10's adsorption energies of water, with no vibrations, against 10 heats measured on oxides' powders: 39% off on average (our mark is 25%), and 10 are too large in size; the changes between them are 59% off (mark 50%), and 26 of 33 go the right way. This missed our marks. r²SCAN+rVV10's adsorption energies of water and ammonia, with no vibrations, against 6 from thermal desorption off single faces of TiO2 and MgO: 24% off on average (our mark is 25%), and 5 are too large in size; the changes between them are 40% off (mark 50%), and 6 of 6 go the right way. This met our marks. r²SCAN+rVV10's surface energies with water, against 7 measured on powders: 62% off on average (our mark is 25%), and 0 are too large in size; the changes between them are 92% off (mark 50%), and 13 of 17 go the right way. This missed our marks. A search with twice the effort, from another seed, found a lower form, by over 0.02 J/m², in 3 of 34 films with an ending or moved ions that keep their phase. The largest gain was 0.09 J/m², or 8% of their mean surface energy. The records give the forms so found, but a film with no such start may have missed as much."], "members": [{"member": "2 × (H2O taken up) on each face", "r²SCAN+rVV10": -2.104, "r²SCAN": -1.958, "PBEsol": -1.859, "LDA": -2.25, "one-shot HSE06": -1.77}, {"member": "3 × (H2O taken up) on each face", "r²SCAN+rVV10": -1.739, "r²SCAN": -1.595, "PBEsol": -1.533, "LDA": -1.906, "one-shot HSE06": -1.413}], "agreement": {"margin": 0.03, "all methods": {"on_each_member's_sign": {"agree": 2, "disagree": 0}, "on_each_pair's_order": {"agree": 1, "disagree": 0}}, "r²SCAN against r²SCAN+rVV10": {"on_each_member's_sign": {"agree": 2, "disagree": 0}, "on_each_pair's_order": {"agree": 1, "disagree": 0}, "mean_difference": 0.145, "mean_absolute_difference_as_percent_of_the_mean_size": 7.5, "mean_absolute_difference_in_changes_between_members_as_percent_of_their_mean_size": 0.5}, "PBEsol against r²SCAN+rVV10": {"on_each_member's_sign": {"agree": 2, "disagree": 0}, "on_each_pair's_order": {"agree": 1, "disagree": 0}, "mean_difference": 0.226, "mean_absolute_difference_as_percent_of_the_mean_size": 11.7, "mean_absolute_difference_in_changes_between_members_as_percent_of_their_mean_size": 10.7}, "LDA against r²SCAN+rVV10": {"on_each_member's_sign": {"agree": 2, "disagree": 0}, "on_each_pair's_order": {"agree": 1, "disagree": 0}, "mean_difference": -0.156, "mean_absolute_difference_as_percent_of_the_mean_size": 8.1, "mean_absolute_difference_in_changes_between_members_as_percent_of_their_mean_size": 5.8}, "one-shot HSE06 against r²SCAN+rVV10": {"on_each_member's_sign": {"agree": 2, "disagree": 0}, "on_each_pair's_order": {"agree": 1, "disagree": 0}, "mean_difference": 0.33, "mean_absolute_difference_as_percent_of_the_mean_size": 17.2, "mean_absolute_difference_in_changes_between_members_as_percent_of_their_mean_size": 2.2}}}]}